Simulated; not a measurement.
{"formula": "Cs3B3Se10", "space_group": "P-1", "property": "spin–orbit splittings at the band edges", "method": {"name": "r²SCAN with spin–orbit coupling", "program": "dft", "known_error": "In our tests on 11 semiconductors with no atom heavier than tellurium, r²SCAN's split-off energies were typically 5% under the measured ones (in Carrier and Wei, arXiv:cond-mat/0403409), while its gaps are usually too narrow, and its spin splittings have had only one test against measurement (Sakano et al., arXiv:1205.3005)."}, "notes": ["The bands, and so the gap, were made self-consistent with spin–orbit coupling, with no atom moved.", "The crystal has an inversion, which with time reversal keeps every level twofold, so no band's spins are split.", "Coordinates of k are in the reciprocal axes of the conventional cell.", "The remaining notes are on the crystal's structure and ground state.", "The gap in r²SCAN+rVV10 is typically 20 to 30% too narrow, by our tests."], "values": {"r²SCAN_gap_without_the_coupling_eV": 2.07, "r²SCAN_gap_with_the_coupling_eV": 2.06, "valence_top_at": "Γ", "conduction_bottom_at": "near k = (0.1, 0.46, 0.71)", "valence_spin_splitting_meV": 0, "valence_spin_splitting_coefficient_α_eV_Å": 0, "conduction_spin_splitting_meV": 0, "conduction_spin_splitting_coefficient_α_eV_Å": 0}, "structure": {"cell": {"a": 7.555, "b": 8.414, "c": 15.124, "alpha": 75.14, "beta": 84.75, "gamma": 79.28}, "sites": [["Cs", "2i", 0.0442, 0.3401, 0.2167], ["Cs", "2i", 0.249, 0.8307, 0.1435], ["Cs", "2i", 0.3354, 0.8207, 0.515], ["B", "2i", 0.0945, 0.3051, 0.5911], ["B", "2i", 0.2677, 0.0455, 0.7646], ["B", "2i", 0.3886, 0.6973, 0.9071], ["Se", "2i", 0.0712, 0.0705, 0.67], ["Se", "2i", 0.1442, 0.2838, 0.4589], ["Se", "2i", 0.1539, 0.5686, 0.3796], ["Se", "2i", 0.202, 0.915, 0.894], ["Se", "2i", 0.2298, 0.535, 0.983], ["Se", "2i", 0.2846, 0.2745, 0.7817], ["Se", "2i", 0.3088, 0.3932, 0.6229], ["Se", "2i", 0.407, 0.2638, 0.0257], ["Se", "2i", 0.4613, 0.658, 0.7787], ["Se", "2i", 0.4856, 0.0649, 0.2817]], "relaxed_in": "r²SCAN+rVV10", "starting_structure": "a measured one from the Crystallography Open Database"}, "ground_state": {"method": "r²SCAN+rVV10", "program": "dft", "energy_above_hull_meV_per_atom": 0, "magnetic_order": "none"}, "notes_on_the_results": {"notes": ["Without the coupling, neither edge is a threefold level that lies clear of the other bands, so no split-off energy is given."]}, "run_times": {"this_property": ["r²SCAN single point, 2 runs (32 atoms): 15 s (18 k-points) and 46 s (48 k-points) on 16 vCPUs.", "r²SCAN single point with band energies, 3 runs (32 atoms, 18 k-points): from 28 s (bands at 31 k-points) to 32 s (bands at 65 k-points) on 16 vCPUs (AMD EPYC), summing to 89 s.", "r²SCAN+SOC single point with band energies (32 atoms, 18 k-points, with a search for the band edges over many further k-points): 57 s on 16 vCPUs (AMD EPYC).", "Together these used 55 vCPU-minutes."]}}